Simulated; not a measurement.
{"material": "monolayer phosphorene on Hf(0001)", "family": "contacts to monolayer semiconductors", "design": {"channel": "phosphorene", "contact": "Hf", "face": null}, "system": "monolayer phosphorene on Hf(0001)", "channel": "phosphorene", "contact": "Hf", "contact_structure": "hcp", "contact_face": "(0001)", "method": "One unstrained sheet on a slab of the contact, relaxed in r²SCAN+rVV10 by our DFT code, with 0.1 eV of Gaussian smearing, from a structure that the learned potential PET-MAD had chosen and relaxed. The free sheet's HSE06 band edges, with spin–orbit shifts from r²SCAN in VASP, are placed by the electrostatic potential at the sheet's innermost atoms. The values are the cells' weighted mean.", "check_against_measurements": {"summary": "Against published spectra of 18 monolayers on clean conductors (such as those of Bruix et al.), hole barriers were 0.20 eV off (root mean square, and 0.64 at worst), and the change from one channel to another 0.13 eV off, while three monolayer transistors' electron barriers (Xing et al. and Liu et al.) were 0.16 to 0.63 eV under the calculated ones. The change from one contact to another is much less sure: in those spectra it was 0.23 eV off, no better than predicting no change (0.20), and in devices, mostly of thicker flakes that were calculated as one sheet, it was 0.34 eV off against 0.42, a gain that rests on one laboratory's series, with only 5 of 14 large calculated changes measured at half their size or more. One more measured contact gave no result, as its relaxation didn't settle. A later comparison, with one spectrum each of MoSSe, WSSe, PtTe₂, phosphorene, arsenene and PbI₂ (such as that of Sakano et al.), was worse: their hole barriers were 0.38 eV off (0.73 for phosphorene), and a change of channel 0.41 eV, against 0.73 for predicting none. Beyond those, only the dichalcogenides of Mo and W, PtSe₂, InSe and GaSe were compared. The other properties, the metallic compounds and most of the other contacts weren't.", "properties": {"electron barrier": {"bar": "missed, with an error of 0.23 eV in a change of contact in spectra, against 0.20 for predicting no change, though it met the bar in devices and, over all the spectra, for a change of channel", "least_change_taken_as_resolved": "0.45 eV"}, "hole barrier": {"bar": "missed, with an error of 0.23 eV in a change of contact in spectra, against 0.20 for predicting no change, though it met the bar in devices and, over all the spectra, for a change of channel", "least_change_taken_as_resolved": "0.45 eV"}}, "failed": {"a barrier's change between two contacts, against spectra": "an error in a change of 0.23 eV, against a bar of 0.40 and 0.20 for predicting no change, though it beat that against devices"}}, "limits": "This is an ideal, clean and static contact to an undoped sheet, unlike a metal that is evaporated straight onto one. The free sheet's edges are moved rigidly, which leaves out the contact's screening of the gap and the mixing of their states. Barriers read from transistors can be far lower. Only pure Fe, Co and Ni have spin, and no charge density wave is looked for, though a contact's free top layer can relax into one. The sheet can shift one thin slab's work function by up to about 0.3 eV.", "caution": "Some of these results are doubtful; see the notes after them.", "definitions": "The electron barrier is the sheet's conduction edge less the Fermi level, and the hole barrier the Fermi level less its valence edge. The spacing is between the two facing planes of atoms. The work of separation parts the two without letting either relax.", "free_sheet": {"structure": "black phosphorus", "lattice_A": [3.287, 4.587], "ionisation_energy_eV": 5.432, "electron_affinity_eV": 3.915}, "values": {"electron_barrier_eV": 0.8, "hole_barrier_eV": 0.717, "work_function_of_slab_underside_eV": 4.514, "vacuum_level_change_on_adding_sheet_eV": -0.06, "rigid_work_of_separation_J_per_m2": 4.885, "spacing_between_outer_planes_A": 1.9}, "cells": [{"contact_thickness": "4 planes", "contact_strains": [0.0249, 0.0043], "area_A2": 90.45, "weight": 0.5, "values": {"electron_barrier_eV": 0.839, "hole_barrier_eV": 0.678, "work_function_of_slab_underside_eV": 4.508, "vacuum_level_change_on_adding_sheet_eV": -0.007, "rigid_work_of_separation_J_per_m2": 4.835, "spacing_between_outer_planes_A": 1.915}, "largest_force_eV_per_A": 0.019, "structure_from_learned_potential": {"cell_A": [[3.287, 4.587, 0.0], [-13.147, 9.173, 0.0], [0.0, 0.0, 25.836]], "symbols": ["P", "P", "P", "P", "P", "P", "P", "P", "P", "P", "P", "P", "P", "P", "P", "P", "P", "P", "P", "P", "P", "P", "P", "P", "Hf", "Hf", "Hf", "Hf", "Hf", "Hf", "Hf", "Hf", "Hf", "Hf", "Hf", "Hf", "Hf", "Hf", "Hf", "Hf", "Hf", "Hf", "Hf", "Hf", "Hf", "Hf", "Hf", "Hf", "Hf", "Hf", "Hf", "Hf", "Hf", "Hf", "Hf", "Hf", "Hf", "Hf", "Hf", "Hf", "Hf", "Hf", "Hf", "Hf"], "positions_A": [[-11.597, 10.952, 18.277], [-9.842, 12.372, 18.347], [-9.311, 12.221, 16.211], [-11.477, 14.384, 16.441], [-8.507, 5.87, 18.612], [-6.654, 6.99, 18.213], [-6.752, 6.902, 16.047], [-8.27, 10.339, 16.509], [-8.196, 10.92, 18.746], [-6.456, 12.25, 18.64], [-6.237, 13.209, 16.417], [-8.778, 15.401, 16.126], [-4.854, 5.751, 18.546], [-3.587, 7.588, 18.573], [-3.915, 8.148, 16.356], [-5.632, 9.483, 16.574], [-1.609, 1.53, 18.665], [-0.117, 3.083, 18.836], [-0.278, 4.277, 16.666], [-1.422, 6.203, 16.444], [-1.75, 6.371, 18.645], [0.092, 7.653, 18.745], [0.055, 7.984, 16.5], [-1.131, 9.741, 16.364], [0.375, 3.29, 14.401], [-0.024, 0.066, 14.435], [-2.316, 4.877, 14.536], [-2.688, 1.853, 14.441], [-4.878, 6.715, 14.421], [-5.334, 3.53, 14.561], [-7.49, 8.748, 14.61], [-7.817, 5.414, 14.373], [-10.207, 10.499, 14.494], [-10.523, 7.313, 14.499], [-0.767, 1.682, 11.986], [-10.956, 12.231, 11.986], [-3.396, 3.516, 11.986], [-0.438, 4.892, 11.986], [-6.026, 5.351, 11.986], [-3.068, 6.727, 11.986], [-8.655, 7.186, 11.986], [-5.697, 8.562, 11.986], [-11.284, 9.02, 11.986], [-8.326, 10.396, 11.986], [0.329, 3.211, 9.402], [0.0, 0.0, 9.402], [-2.301, 5.045, 9.402], [-2.629, 1.835, 9.402], [-4.93, 6.88, 9.402], [-5.259, 3.669, 9.402], [-7.559, 8.714, 9.402], [-7.888, 5.504, 9.402], [-10.189, 10.549, 9.402], [-10.517, 7.338, 9.402], [-0.767, 1.682, 7.0], [-10.956, 12.231, 7.0], [-3.396, 3.516, 7.0], [-0.438, 4.892, 7.0], [-6.026, 5.351, 7.0], [-3.068, 6.727, 7.0], [-8.655, 7.186, 7.0], [-5.697, 8.562, 7.0], [-11.284, 9.02, 7.0], [-8.326, 10.396, 7.0]]}, "structure_after_dft": {"cell_A": [[3.287, 4.587, 0.0], [-13.147, 9.173, 0.0], [0.0, 0.0, 25.836]], "symbols": ["P", "P", "P", "P", "P", "P", "P", "P", "P", "P", "P", "P", "P", "P", "P", "P", "P", "P", "P", "P", "P", "P", "P", "P", "Hf", "Hf", "Hf", "Hf", "Hf", "Hf", "Hf", "Hf", "Hf", "Hf", "Hf", "Hf", "Hf", "Hf", "Hf", "Hf", "Hf", "Hf", "Hf", "Hf", "Hf", "Hf", "Hf", "Hf", "Hf", "Hf", "Hf", "Hf", "Hf", "Hf", "Hf", "Hf", "Hf", "Hf", "Hf", "Hf", "Hf", "Hf", "Hf", "Hf"], "positions_A": [[-11.661, 11.022, 18.253], [-9.844, 12.42, 18.281], [-9.348, 12.239, 16.163], [-11.492, 14.402, 16.468], [-8.578, 5.865, 18.564], [-6.704, 6.956, 18.159], [-6.774, 6.793, 16.002], [-8.173, 10.39, 16.484], [-8.194, 10.973, 18.717], [-6.466, 12.33, 18.614], [-6.241, 13.227, 16.456], [-8.79, 15.432, 16.105], [-4.898, 5.695, 18.519], [-3.636, 7.552, 18.606], [-3.926, 8.129, 16.39], [-5.684, 9.478, 16.536], [-1.669, 1.553, 18.642], [-0.195, 3.17, 18.749], [-0.319, 4.302, 16.552], [-1.469, 6.235, 16.435], [-1.793, 6.345, 18.656], [0.017, 7.67, 18.734], [0.03, 8.008, 16.474], [-1.179, 9.804, 16.365], [0.345, 3.276, 14.333], [-0.045, 0.077, 14.381], [-2.296, 4.914, 14.48], [-2.703, 1.852, 14.431], [-4.879, 6.724, 14.38], [-5.338, 3.484, 14.651], [-7.477, 8.717, 14.596], [-7.849, 5.38, 14.313], [-10.207, 10.507, 14.46], [-10.502, 7.335, 14.514], [-0.767, 1.682, 11.976], [-10.956, 12.231, 11.976], [-3.396, 3.516, 11.976], [-0.438, 4.892, 11.976], [-6.026, 5.351, 11.976], [-3.068, 6.727, 11.976], [-8.655, 7.186, 11.976], [-5.697, 8.562, 11.976], [-11.284, 9.02, 11.976], [-8.326, 10.396, 11.976], [0.329, 3.211, 9.405], [0.0, 0.0, 9.405], [-2.301, 5.045, 9.405], [-2.629, 1.835, 9.405], [-4.93, 6.88, 9.405], [-5.259, 3.669, 9.405], [-7.559, 8.714, 9.405], [-7.888, 5.504, 9.405], [-10.189, 10.549, 9.405], [-10.517, 7.338, 9.405], [-0.767, 1.682, 7.063], [-10.956, 12.231, 7.063], [-3.396, 3.516, 7.063], [-0.438, 4.892, 7.063], [-6.026, 5.351, 7.063], [-3.068, 6.727, 7.063], [-8.655, 7.186, 7.063], [-5.697, 8.562, 7.063], [-11.284, 9.02, 7.063], [-8.326, 10.396, 7.063]]}}, {"contact_thickness": "5 planes", "contact_strains": [0.0249, 0.0043], "area_A2": 90.45, "weight": 0.5, "values": {"electron_barrier_eV": 0.761, "hole_barrier_eV": 0.756, "work_function_of_slab_underside_eV": 4.519, "vacuum_level_change_on_adding_sheet_eV": -0.113, "rigid_work_of_separation_J_per_m2": 4.936, "spacing_between_outer_planes_A": 1.885}, "largest_force_eV_per_A": 0.024, "structure_from_learned_potential": {"cell_A": [[3.287, 4.587, 0.0], [-13.147, 9.173, 0.0], [0.0, 0.0, 28.308]], "symbols": ["P", "P", "P", "P", "P", "P", "P", "P", "P", "P", "P", "P", "P", "P", "P", "P", "P", "P", "P", "P", "P", "P", "P", "P", "Hf", "Hf", "Hf", "Hf", "Hf", "Hf", "Hf", "Hf", "Hf", "Hf", "Hf", "Hf", "Hf", "Hf", "Hf", "Hf", "Hf", "Hf", "Hf", "Hf", "Hf", "Hf", "Hf", "Hf", "Hf", "Hf", "Hf", "Hf", "Hf", "Hf", "Hf", "Hf", "Hf", "Hf", "Hf", "Hf", "Hf", "Hf", "Hf", "Hf", "Hf", "Hf", "Hf", "Hf", "Hf", "Hf", "Hf", "Hf", "Hf", "Hf"], "positions_A": [[-16.422, 19.422, 21.17], [-15.056, 21.111, 21.308], [-15.326, 22.01, 18.955], [-16.538, 23.74, 18.972], [-13.42, 14.71, 21.301], [-11.644, 15.973, 21.166], [-11.448, 16.898, 18.945], [-13.921, 19.239, 18.829], [-13.459, 19.664, 21.033], [-11.623, 20.883, 20.895], [-11.266, 20.536, 18.721], [-12.701, 23.403, 18.925], [-10.431, 14.168, 21.135], [-8.591, 15.3, 20.718], [-8.713, 15.196, 18.553], [-10.238, 18.648, 19.052], [-6.905, 10.16, 21.181], [-5.085, 11.539, 21.214], [-5.171, 11.77, 18.995], [-6.405, 13.472, 18.859], [-6.79, 14.062, 21.055], [-5.515, 15.898, 21.072], [-5.879, 16.442, 18.855], [-7.59, 17.789, 19.102], [0.401, 3.288, 17.136], [0.079, -0.063, 16.892], [-2.367, 4.996, 17.061], [-2.643, 1.835, 17.036], [-5.028, 6.872, 16.941], [-5.246, 3.689, 16.874], [-7.574, 8.595, 17.071], [-7.878, 5.433, 17.103], [-10.13, 10.421, 16.922], [-10.563, 7.205, 17.074], [-0.767, 1.682, 14.494], [-10.956, 12.231, 14.494], [-3.396, 3.516, 14.494], [-0.438, 4.892, 14.494], [-6.026, 5.351, 14.494], [-3.068, 6.727, 14.494], [-8.655, 7.186, 14.494], [-5.697, 8.562, 14.494], [-11.284, 9.02, 14.494], [-8.326, 10.396, 14.494], [0.329, 3.211, 11.979], [0.0, 0.0, 11.979], [-2.301, 5.045, 11.979], [-2.629, 1.835, 11.979], [-4.93, 6.88, 11.979], [-5.259, 3.669, 11.979], [-7.559, 8.714, 11.979], [-7.888, 5.504, 11.979], [-10.189, 10.549, 11.979], [-10.517, 7.338, 11.979], [-0.767, 1.682, 9.403], [-10.956, 12.231, 9.403], [-3.396, 3.516, 9.403], [-0.438, 4.892, 9.403], [-6.026, 5.351, 9.403], [-3.068, 6.727, 9.403], [-8.655, 7.186, 9.403], [-5.697, 8.562, 9.403], [-11.284, 9.02, 9.403], [-8.326, 10.396, 9.403], [0.329, 3.211, 7.0], [0.0, 0.0, 7.0], [-2.301, 5.045, 7.0], [-2.629, 1.835, 7.0], [-4.93, 6.88, 7.0], [-5.259, 3.669, 7.0], [-7.559, 8.714, 7.0], [-7.888, 5.504, 7.0], [-10.189, 10.549, 7.0], [-10.517, 7.338, 7.0]]}, "structure_after_dft": {"cell_A": [[3.287, 4.587, 0.0], [-13.147, 9.173, 0.0], [0.0, 0.0, 28.308]], "symbols": ["P", "P", "P", "P", "P", "P", "P", "P", "P", "P", "P", "P", "P", "P", "P", "P", "P", "P", "P", "P", "P", "P", "P", "P", "Hf", "Hf", "Hf", "Hf", "Hf", "Hf", "Hf", "Hf", "Hf", "Hf", "Hf", "Hf", "Hf", "Hf", "Hf", "Hf", "Hf", "Hf", "Hf", "Hf", "Hf", "Hf", "Hf", "Hf", "Hf", "Hf", "Hf", "Hf", "Hf", "Hf", "Hf", "Hf", "Hf", "Hf", "Hf", "Hf", "Hf", "Hf", "Hf", "Hf", "Hf", "Hf", "Hf", "Hf", "Hf", "Hf", "Hf", "Hf", "Hf", "Hf"], "positions_A": [[-16.439, 19.469, 21.154], [-15.124, 21.273, 21.145], [-15.356, 21.963, 18.877], [-16.545, 23.777, 18.933], [-13.406, 14.754, 21.28], [-11.646, 16.046, 21.138], [-11.46, 16.917, 18.972], [-13.904, 19.319, 18.839], [-13.495, 19.807, 20.993], [-11.581, 20.943, 20.802], [-11.269, 20.537, 18.665], [-12.712, 23.395, 18.95], [-10.485, 14.166, 21.08], [-8.623, 15.278, 20.66], [-8.726, 15.108, 18.506], [-10.125, 18.68, 19.022], [-6.918, 10.155, 21.163], [-5.134, 11.57, 21.194], [-5.183, 11.769, 18.963], [-6.432, 13.528, 18.837], [-6.796, 14.036, 21.001], [-5.537, 15.905, 21.041], [-5.875, 16.437, 18.84], [-7.645, 17.787, 19.045], [0.398, 3.239, 17.098], [0.049, -0.091, 16.833], [-2.375, 5.017, 17.059], [-2.612, 1.844, 17.048], [-4.986, 6.864, 16.873], [-5.255, 3.7, 16.835], [-7.578, 8.616, 17.031], [-7.872, 5.453, 17.105], [-10.14, 10.431, 16.873], [-10.564, 7.176, 17.103], [-0.767, 1.682, 14.457], [-10.956, 12.231, 14.457], [-3.396, 3.516, 14.457], [-0.438, 4.892, 14.457], [-6.026, 5.351, 14.457], [-3.068, 6.727, 14.457], [-8.655, 7.186, 14.457], [-5.697, 8.562, 14.457], [-11.284, 9.02, 14.457], [-8.326, 10.396, 14.457], [0.329, 3.211, 12.0], [0.0, 0.0, 12.0], [-2.301, 5.045, 12.0], [-2.629, 1.835, 12.0], [-4.93, 6.88, 12.0], [-5.259, 3.669, 12.0], [-7.559, 8.714, 12.0], [-7.888, 5.504, 12.0], [-10.189, 10.549, 12.0], [-10.517, 7.338, 12.0], [-0.767, 1.682, 9.434], [-10.956, 12.231, 9.434], [-3.396, 3.516, 9.434], [-0.438, 4.892, 9.434], [-6.026, 5.351, 9.434], [-3.068, 6.727, 9.434], [-8.655, 7.186, 9.434], [-5.697, 8.562, 9.434], [-11.284, 9.02, 9.434], [-8.326, 10.396, 9.434], [0.329, 3.211, 7.092], [0.0, 0.0, 7.092], [-2.301, 5.045, 7.092], [-2.629, 1.835, 7.092], [-4.93, 6.88, 7.092], [-5.259, 3.669, 7.092], [-7.559, 8.714, 7.092], [-7.888, 5.504, 7.092], [-10.189, 10.549, 7.092], [-10.517, 7.338, 7.092]]}}], "notes_on_the_results": {"notes": ["in the first cell, the atoms of the sheet's lowest plane lie from 1.55 to 2.10 Å over the contact's top plane, and the barriers are means over places that differ by up to 0.35 eV", "in the second cell, the atoms of the sheet's lowest plane lie from 1.52 to 2.06 Å over the contact's top plane, and the barriers are means over places that differ by up to 0.31 eV", "a bond in the sheet has changed by over 10%, so the barriers only say where the free sheet's edges would lie"]}, "run_times": ["starting structure from the learned potential PET-MAD, 2 runs (64 to 74 atoms): 52 to 94 s each on 16 vCPUs (AMD EPYC).", "r²SCAN+rVV10 relaxation in our DFT code, 2 runs (64 to 74 atoms): 735 to 1,297 s each on 16 vCPUs (AMD EPYC).", "r²SCAN+rVV10 single point in our DFT code (64 atoms): 364 s on 16 vCPUs (Intel Xeon).", "r²SCAN+rVV10 single points on the whole and its two parts in our DFT code, 2 runs (64 to 74 atoms): 606 to 805 s each on 16 vCPUs (Intel Xeon).", "r²SCAN+rVV10 single point in our DFT code (74 atoms): 246 s on 60 vCPUs (AMD EPYC)."]}